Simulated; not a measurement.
{"formula": "LaAl3(BO3)4", "space_group": "R32", "property": "lattice thermal conductivity", "of": {"temperature_K": 300}, "method": {"name": "the phonons' Boltzmann equation with three-phonon, four-phonon and isotope scattering, and wave-like tunnelling between branches, on forces from r²SCAN", "program": "The DFT code, phono3py 4.13 and FourPhonon 1.3, with our own scripts for the force constants", "known_error": "In our test of r²SCAN near 300 K on 44 crystals that are bonded in three dimensions, it lay typically 13% above single crystals' measured values and 50% above polycrystals', and one in ten was off by a factor of 2."}, "notes": ["The crystal is taken as perfectly ordered, and any mixing of its elements on one kind of site, as in a solid solution, would usually lower the conductivity, and greatly if their masses differ widely.", "The conductivity is a mean over directions, for the perfect lattice as it is at 0 K, whether or not that survives to this temperature.", "The force constants were fitted to the forces in 70 randomly displaced supercells, with Born charges found by perturbation theory with r²SCAN.", "The strongest bonds set the cubic forces' share, which says little of a loosely held atom.", "The carriers' medians are weighted by the heat that each mode carries, and that of the free path needn't be the product of the other two. These medians follow whichever modes still carry the heat, so more scattering can raise them.", "Branches are counted from the lowest at each wavevector.", "The phonons' mesh has 375 wavevectors, and a listed mode's share of the heat is that of all its equivalent wavevectors together. The modes nearest Γ also stand for the longer waves that the mesh misses, so their shares, and those of the lowest frequencies, depend on the mesh.", "Tunnelling between branches is in the conductivity, and is left out of the shares of the heat and of the medians.", "An element's sites are numbered in the order in which the structure lists them.", "Wavevectors q are in the reciprocal axes of the conventional cell.", "The remaining notes are on the crystal's structure and ground state.", "The gap in r²SCAN is typically 20 to 30% too narrow, by our tests."], "values": {"conductivity_W_per_m_K": 10, "conductivity_by_axis_W_per_m_K": {"a": 10, "b": 10, "c": 9.4}, "isotopically_pure_conductivity_W_per_m_K": 10, "conductivity_in_100_nm_grains_W_per_m_K": 7.4, "conductivity_by_axis_within_one_100_nm_grain_W_per_m_K": {"a": 7.7, "b": 7.7, "c": 6.8}, "frequency_below_which_heat_is_carried_in_100_nm_grains_cm-1": {"50%": 129, "90%": 294}, "percent_of_heat_by_the_lowest_three_branches_in_100_nm_grains": 42, "lattice_thermal_diffusivity_mm2_per_s": 3.8, "isochoric_heat_capacity_MJ_per_m3_K": 2.63, "heat_carriers": {"median_free_path_nm": 24, "median_speed_km_per_s": 3.4, "median_lifetime_ps": 6.9, "percent_of_heat_capacity_that_carries_half_the_heat": 2.6}, "frequency_below_which_heat_is_carried_cm-1": {"50%": 101, "90%": 260}, "percent_of_heat_by_frequency_cm-1": {"0 to 50": 13, "50 to 100": 35, "100 to 150": 19, "150 to 200": 15, "200 to 250": 6, "250 to 300": 4, "300 to 350": 2, "350 to 400": 2, "over 400": 4}, "percent_of_heat_by_branch": {"1": 20, "2": 20, "3": 10, "4": 16, "5": 9, "6": 9, "7 to 60": 17}, "modes_that_carry_the_most_heat": [{"branch": 2, "at": "q = (1/5, 0, 0)", "equivalent_wavevectors": 6, "frequency_cm-1": 42, "speed_km_per_s": 4.9, "lifetime_ps": 31, "percent_of_heat": 4.6}, {"branch": 1, "at": "q = (1/5, 0, 0)", "equivalent_wavevectors": 6, "frequency_cm-1": 34, "speed_km_per_s": 4.1, "lifetime_ps": 40, "percent_of_heat": 4.2}, {"branch": 4, "at": "q = (1/5, 0, 0)", "equivalent_wavevectors": 6, "frequency_cm-1": 71, "speed_km_per_s": 6.3, "lifetime_ps": 14, "percent_of_heat": 3.6}, {"branch": 2, "at": "q = (1/5, 0, 1/5)", "equivalent_wavevectors": 6, "frequency_cm-1": 55, "speed_km_per_s": 3.8, "lifetime_ps": 34, "percent_of_heat": 3.0}, {"branch": 3, "at": "q = (0, 0, 1/5)", "equivalent_wavevectors": 2, "frequency_cm-1": 65, "speed_km_per_s": 5.5, "lifetime_ps": 25, "percent_of_heat": 2.1}, {"branch": 4, "at": "q = (0, 1/5, 1/5)", "equivalent_wavevectors": 6, "frequency_cm-1": 90, "speed_km_per_s": 5.7, "lifetime_ps": 8.7, "percent_of_heat": 1.7}, {"branch": 4, "at": "q = (1/5, 0, 1/5)", "equivalent_wavevectors": 6, "frequency_cm-1": 95, "speed_km_per_s": 5.3, "lifetime_ps": 9.6, "percent_of_heat": 1.6}, {"branch": 2, "at": "q = (0, 0, 1/5)", "equivalent_wavevectors": 2, "frequency_cm-1": 39, "speed_km_per_s": 4.2, "lifetime_ps": 30, "percent_of_heat": 1.4}], "heat_capacity_weighted_anharmonic_linewidth_percent_of_frequency": 1.1, "cubic_forces_at_classical_thermal_displacements_percent_of_harmonic": 12, "four_phonon_percent_of_heat_carrying_phonons_scattering": 7, "tunnelling_percent_of_conductivity": 6}, "structure": {"cell": {"a": 9.366, "c": 7.357}, "sites": [["La", "3a", 0, 0, 0], ["Al", "9d", 0.5567, 0, 0], ["B", "3b", 0, 0, 0.5], ["B", "9e", 0.4402, 0, 0.5], ["O", "9e", 0.589, 0, 0.5], ["O", "9e", 0.8514, 0, 0.5], ["O", "18f", 0.0345, 0.2225, 0.195]], "relaxed_in": "r²SCAN", "starting_structure": "a calculated one from the Alexandria database"}, "ground_state": {"method": "r²SCAN", "program": "dft", "energy_above_hull_meV_per_atom": 0, "magnetic_order": "none"}, "notes_on_the_results": {"notes": ["The conductivity would be 7% higher without four-phonon scattering, and 1% higher in the relaxation-time approximation.", "Our own correction for the longest sound waves, which phono3py's mesh samples poorly, gives 11% of the conductivity.", "The grains' walls are taken to scatter every phonon. The conductivity in grains includes 0.56 W/(m K) of tunnelling, which was calculated again with the walls' scattering added to the modes' widths. The values by axis within one grain include tunnelling.", "Tunnelling isn't calculated again for the mean values without four-phonon scattering and with one isotope of each element, but is held at 0.56 W/(m K).", "By the fitted force constants, the lowest optical mode at Γ is 48 cm⁻¹, with 47% of its kinetic energy on La and 41% on O (23% on O3 and 12% on O1); and the lowest mode of the waves that double the cell, at q = (1/2, 0, 1/2), is 62 cm⁻¹, with 76% of its kinetic energy on La and 18% on O (14% on O3). A mode can be low because its atoms are heavy, so these shares needn't show which atom is held most loosely.", "A separate calculation of its harmonic spectrum, by frozen waves, found no imaginary mode at its own wavevectors."]}, "run_times": {"this_property": ["Drawing of randomly displaced supercells: 3 s on 4 vCPUs (AMD EPYC).", "r²SCAN single point, 50 runs: from 7 s (100 atoms, 4 k-points) to 15 s (100 atoms, 9 k-points) on 16 vCPUs, summing to 8.4 min.", "r²SCAN single point, 24 runs: from 8 s (60 atoms, 4 k-points) to 19 s (60 atoms, 2×2×2 k-mesh) on 4 vCPUs (AMD EPYC), summing to 5.8 min.", "r²SCAN DFPT permittivity and Born charges with their ground state (20 atoms, 4×4×4 k-mesh, further k-points of its own for the field's response): 10 s on 16 vCPUs (AMD EPYC).", "phono3py and FourPhonon, phonon Boltzmann transport with three-phonon scattering and randomly sampled four-phonon processes, after a fit of force constants to given forces (20 atoms, 375 three-phonon q-points): 4.3 min on 16 vCPUs (AMD EPYC).", "Together these used 3.8 vCPU-hours."]}}